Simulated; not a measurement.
{"property": "core-level binding energies and their shifts (XPS)", "surface": "bare Co(0001)", "species": "thiophene (thiophene), adsorbed whole. Its S is bonded to 1 Co of the surface; 2 of its C are each bonded to 1 Co of the surface; 2 of its C are each bonded to 2 Co of the surface.", "structure_from": "r²SCAN+rVV10 in our DFT code relaxed it, after a search with a learned potential. It's the lowest structure found in which the adsorbate stays whole, but the search also met a lower product of a reaction. In that functional it lies at -1.76 eV from the clean slab and the free adsorbate.", "series": ["Core levels after adsorption of aromatic rings on bare Co(0001), changing the ring", "Core levels after adsorption of thiophene on the close-packed faces of bare metals, changing the metal", "Core levels after adsorption of thiophene on the metals, nitrides and oxides that meet in selective deposition, changing the surface"], "slab": "The slab was cut from the bulk crystal, with 4 atomic layers. The lowest 2 are held at the bulk's places. Here its cell has 64 Co, 4 C, S and 4 H in all, on 0.84 nm², which makes 1.19 of the added species per nm².", "definition": "A binding energy is the energy that takes one electron out of that atom's core shell, with the other electrons relaxed and the nuclei held, as in the main line of an X-ray photoelectron spectrum (XPS). It counts from the Fermi level. For a shift from a gas, the clean face's work function is added. A shift is this line less the other, so that a positive one is a higher binding energy. Its initial-state part is the change in the depth of the shell's Kohn–Sham level without a hole, and its final-state part is the rest, which is negative where the hole is better screened. Satellites, multiplets and vibrations are left out.", "method": "Plane-wave PAW DFT in VASP 6.6.1, in r²SCAN, RPBE and PBEsol, all on that one structure, with a cutoff of 450 eV, real-space projectors, Gaussian smearing of 0.15 eV, a shifted 3×3 mesh, and the Coulomb kernel cut off across the vacuum. The PAW files are Co, C, S_GW and H. Each energy is the difference of two self-consistent total energies, with and without the hole (ΔSCF). The hole is spherical and has no spin, and the rest of the core is frozen. The runs are spin-polarised, with a free moment. The electron goes to the Fermi level. Our own classical correction, for a charge and its mirror image with the calculated dipole, takes out the repulsion of the hole's periodic images. Charges are Bader's, from critic2, and count the hole's own. They're only a rough guide to a shift, since a hole makes its atom's basin swell, and the border between two atoms of one element moves easily. So a species' gain of Bader electrons overstates what the hole draws from the slab, most of all where its atom is bonded to the surface. A bond here is a distance within about 0.4 Å of the sum of two covalent radii.", "scale": "The calculation gives only differences, so each functional is made to match one measured line of each element, which no shift depends on: S 2p3/2 at 170.2 eV in H2S gas (as given by Jolly, 1980); C 1s at 290.84 eV in CH4 gas (as given by Wang and Chong, 2025); Co 2p3/2 at 778.06 eV from the Fermi level in CoTe₂ (as given by Shelke et al., 2025).", "known_errors": "Our lab check was on faces of metals, clean and with atoms or small molecules. r²SCAN missed 19 measured shifts of the substrate's own top atoms by 0.07 eV on average, or 20% of their mean size (RPBE by 0.06 eV and PBEsol by 0.06 eV), and by 0.1 at most, and had the right sign in 15 of the 15 of 0.2 eV or more. It missed 34 binding energies by 0.20 eV on average, or 0.05% (RPBE by 0.26 eV and PBEsol by 0.27 eV), and by 0.7 at most. In a change of those from one species or surface to another it missed by 0.29 eV, or 23% of the changes' mean size. That met our own marks. It had no case like this one, with such a species on this sort of substrate, so these values' errors may be larger. The scale of Co is set in a metallic crystal, and carries over to other materials less well. On such scales r²SCAN's binding energies of gases were off from measurements by -0.1 to +0.1 eV for Sn, -1.2 to -0.3 eV for Ti, -1.1 to -0.3 eV for Cr, +0.3 to +0.4 eV for Fe and +0.2 to +0.9 eV for Co (at most 0.3%), and no other element was tested. A distance between such a line and another element's has that error too, and shifts between like compounds should be surer. On the molecules by which we chose the PAW files, r²SCAN's shifts differed on average from those of all-electron PySCF, whose whole core relaxes, by 0.29 eV for S (6%; 6 molecules; 0.05 eV in the final-state part alone), 0.05 eV for C (1%; 10 molecules; 0.03 eV in the final-state part alone) and 0.04 eV for Co (5%; 2 molecules; 0.17 eV in the final-state part alone). In tests on Al, Cu or Ru, a line moved by 0.02 eV on average and 0.07 at most with the holes twice as far apart, at the same coverage (6 holes, in PBEsol); by 0.01 eV on average and 0.02 at most with a finer k-mesh (6 holes, in PBEsol); by 0.04 eV on average and 0.14 at most with a cutoff of 600 eV and exact projectors (6 holes, in r²SCAN). At the top of a tall species the holes' distance moved one by 0.11 eV. No thicker slab of a metal was tested. No shift of a surface species from a free molecule was checked against measurements, and such a one also has the error of the face's vacuum level. The lines are for this coverage, and include the field of the species in the other cells. In three PBEsol tests outside metals, a quarter of the coverage moved a line by 0.14 to 0.37 eV, or 14 to 27% of the species' change to the vacuum level. A line also depends on its structure: bonds 0.02 Å shorter moved one molecule's Hf 4f by 0.22 eV.", "substrate": {"about": "Its own lines are of a hole in a supercell of 36 atoms of the bulk crystal, at the slab's calculated lattice. The scales' crystals have lattices of their own, so even a pure metal's line can differ a little from the one that sets its scale.", "binding_energy_eV": {"Co 2p3/2": {"r²SCAN": 778.42, "RPBE": 778.29, "PBEsol": 778.35}}, "clean_face's_work_function_eV": {"r²SCAN": 5.01, "RPBE": 4.78, "PBEsol": 5.1}, "work_function_with_the_species_in_r²SCAN_eV": 3.84}, "lines": [{"line": "S 2p3/2", "atom": "S1", "which_is": "S in thiophene, bonded to 2 C, and to Co of the surface", "atoms_like_it_with_itself": 1, "bond_lengths_ang": {"C": [1.79, 1.79], "surface Co": [2.25]}, "height_over_the_clean_face's_outermost_heavy_atom_ang": 2.3, "binding_energy_eV": {"r²SCAN": 163.45, "RPBE": 163.51, "PBEsol": 163.52}, "shifts": [{"from": "free thiophene's S bonded to 2 C", "eV": {"r²SCAN": -1.37, "RPBE": -1.49, "PBEsol": -1.27}, "initial-state_part_in_r²SCAN_eV": 1.75, "final-state_part_in_r²SCAN_eV": -3.12}], "in_r²SCAN": {"bader_charge_without_and_with_the_hole_e": [0.09, -0.1], "species'_gain_of_bader_electrons_with_the_hole": 0.84, "correction_for_the_hole's_images_already_included_eV": -0.01}}, {"line": "C 1s", "atom": "C2", "which_is": "C in thiophene, bonded to H and 2 C, and to 2 Co of the surface", "atoms_like_it_with_itself": 2, "bond_lengths_ang": {"H": [1.09], "C": [1.44, 1.46], "surface Co": [2.18, 2.39]}, "height_over_the_clean_face's_outermost_heavy_atom_ang": 2.0, "binding_energy_eV": {"r²SCAN": 284.6, "RPBE": 284.63, "PBEsol": 284.72}, "shifts": [{"from": "free thiophene's C bonded to H and 2 C", "eV": {"r²SCAN": -0.83, "RPBE": -0.94, "PBEsol": -0.69}, "initial-state_part_in_r²SCAN_eV": 2.26, "final-state_part_in_r²SCAN_eV": -3.09}], "in_r²SCAN": {"bader_charge_without_and_with_the_hole_e": [-0.15, -1.21], "species'_gain_of_bader_electrons_with_the_hole": 0.84, "correction_for_the_hole's_images_already_included_eV": -0.01}}, {"line": "C 1s", "atom": "C3", "which_is": "C in thiophene, bonded to H, C and S, and to Co of the surface", "atoms_like_it_with_itself": 2, "bond_lengths_ang": {"H": [1.08], "C": [1.44], "S": [1.79], "surface Co": [1.99]}, "height_over_the_clean_face's_outermost_heavy_atom_ang": 2.1, "binding_energy_eV": {"r²SCAN": 284.46, "RPBE": 284.53, "PBEsol": 284.63}, "shifts": [{"from": "free thiophene's C bonded to H, C and S", "eV": {"r²SCAN": -1.24, "RPBE": -1.32, "PBEsol": -1.09}, "initial-state_part_in_r²SCAN_eV": 1.8, "final-state_part_in_r²SCAN_eV": -3.04}], "in_r²SCAN": {"bader_charge_without_and_with_the_hole_e": [-0.3, -1.18], "species'_gain_of_bader_electrons_with_the_hole": 0.88, "correction_for_the_hole's_images_already_included_eV": -0.01}}, {"line": "Co 2p3/2", "atom": "Co4", "which_is": "surface Co bonded to 9 Co, and to 2 C of the species", "atoms_like_it_with_itself": 3, "bond_lengths_ang": {"Co": "2.41 to 2.64", "species C": [1.99, 2.18]}, "height_over_the_clean_face's_outermost_heavy_atom_ang": 0.1, "doubt": "The atom has a moment, so its measured line is split by the hole's spin, and this is only about the mean of those parts.", "binding_energy_eV": {"r²SCAN": 778.32, "RPBE": 778.24, "PBEsol": 778.28}, "shifts": [{"from": "the substrate's own line", "eV": {"r²SCAN": -0.1, "RPBE": -0.06, "PBEsol": -0.07}, "initial-state_part_in_r²SCAN_eV": -0.26, "final-state_part_in_r²SCAN_eV": 0.16}], "in_r²SCAN": {"bader_charge_without_and_with_the_hole_e": [0.09, -0.01], "moment_without_and_with_the_hole_muB": [1.46, 0.32], "range_of_the_like_atoms'_initial-state_shifts_from_this_one_eV": [0.0, 0.16], "correction_for_the_hole's_images_already_included_eV": 0.0}}, {"line": "Co 2p3/2", "atom": "Co5", "which_is": "surface Co bonded to 9 Co, and to S of the species", "atoms_like_it_with_itself": 1, "bond_lengths_ang": {"Co": "2.42 to 2.55", "species S": [2.25]}, "height_over_the_clean_face's_outermost_heavy_atom_ang": 0.1, "doubt": "The atom has a moment, so its measured line is split by the hole's spin, and this is only about the mean of those parts.", "binding_energy_eV": {"r²SCAN": 778.3, "RPBE": 778.19, "PBEsol": 778.24}, "shifts": [{"from": "the substrate's own line", "eV": {"r²SCAN": -0.12, "RPBE": -0.1, "PBEsol": -0.11}, "initial-state_part_in_r²SCAN_eV": -0.24, "final-state_part_in_r²SCAN_eV": 0.12}], "in_r²SCAN": {"bader_charge_without_and_with_the_hole_e": [0.05, -0.04], "moment_without_and_with_the_hole_muB": [1.6, 0.4], "correction_for_the_hole's_images_already_included_eV": 0.0}}], "agreement_of_the_functionals": {"shifts_whose_sign_they_agree_on": 4, "shifts_whose_sign_they_disagree_on": 0, "other_shifts_within_0.1_eV_of_zero_in_one_or_more": 1, "their_mean_span": "0.15 eV, or 21% of the shifts' mean size"}, "clean_face's_top_atoms'_binding_energies_in_r²SCAN_eV": ["Co bonded to 9 Co, 0.0 Å deep: 778.28", "Co bonded to 12 Co, 1.9 Å deep: 778.47"], "structure": {"about": "In Å, with z along the outward normal. The atoms with lines are numbered, and the rest of the species and the slab's nearest atoms follow.", "cell_ang": [[9.853, 0.0, 0.0], [-4.927, 8.533, 0.0], [0.0, 0.0, 19.0]], "atoms": ["S1 0.00 0.00 0.00", "C2 -0.74 -2.55 -0.25", "C3 1.29 -1.23 -0.18", "Co4 -1.32 -1.62 -2.14", "Co5 0.00 0.55 -2.18", "C 0.72 -2.55 -0.25", "C -1.29 -1.22 -0.18", "H 1.27 -3.40 0.15", "H -1.30 -3.39 0.15", "H -2.22 -1.00 0.33", "H 2.21 -1.02 0.34", "Co 1.32 -1.63 -2.13", "Co 0.00 -3.71 -2.21", "Co -3.72 -1.63 -2.30", "Co 0.00 -0.93 -4.11", "Co -2.47 0.51 -2.30", "Co -1.24 2.65 -2.29", "Co 1.24 2.65 -2.29", "Co -1.22 1.22 -4.20", "Co 1.21 1.22 -4.20", "Co -2.49 -3.77 -2.29", "Co -2.45 -0.92 -4.20", "Co 2.48 0.51 -2.30", "Co -1.23 -3.04 -4.18", "Co 2.49 -3.78 -2.29", "Co 3.73 -1.63 -2.30", "Co -0.01 3.36 -4.21", "Co -3.70 -3.04 -4.22", "Co 1.22 -5.88 -2.29", "Co -1.22 -5.88 -2.28", "Co 2.44 -0.92 -4.20", "Co 1.22 -3.04 -4.18"]}, "run_times": ["the ground state of a slab in VASP, in PBEsol and then RPBE and then r²SCAN (73 atoms): 3,895 s on 16 vCPUs (Intel Xeon).", "a core hole of a slab in VASP, in PBEsol and then RPBE and then r²SCAN, 5 runs (73 atoms): 3,174 to 6,604 s each on 16 vCPUs (AMD EPYC, Intel Xeon)."]}